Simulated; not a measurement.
{"formula": "TiBi", "space_group": "P6_3/mmc", "property": "relaxed structure and formation energy", "method": {"name": "r²SCAN", "program": "dft", "known_error": "On compounds other than oxides and halides in our tests, it missed measured formation enthalpies by 0.06 eV per atom and volumes by 1.6% on average. Its competing phases and elements may have used any of our builds. Put on one zero, their energies agreed within 0.13 meV per atom in nine of ten, but about one magnetic run in fifty ended in another state."}, "notes": ["A learned potential took the relaxation's first steps, and DFT finished it. No distortion of lower symmetry was looked for, except any that an order of spins or orbitals brings, so the crystal may be unstable against one.", "The hull is built from a list of measured and predicted phases of these elements, in the same method. Most of those were relaxed by a learned potential and then loosely by DFT, which in a few left the potential's cell as it was.", "In our tests the cohesive energies of 22 transition metals missed by 0.4 eV per atom on average, and a compound carries its elements' errors in proportion.", "Without spin–orbit coupling, which lowers free atoms of Tl, Pb, Bi and Po, the cohesive energy is too high.", "The states at the Fermi level are averaged over about 0.1 eV.", "The formation energy is relative to ω-Ti (lower in r²SCAN than its usual form) and rhombohedral Bi.", "r²SCAN can give a metal moments that are too large, or that the real one lacks, and can choose the wrong order."], "caution": "Some of these results are doubtful; see the notes after them.", "values": {"formation_energy_eV_per_atom": -0.216, "energy_above_hull_meV_per_atom": 22, "cohesive_energy_eV_per_atom": 3.7, "band_gap_eV": 0.0, "states_at_fermi_level_per_eV_per_atom": 0.72, "unenhanced_sommerfeld_coefficient_mJ_per_K2_per_mol_of_atoms": 1.69, "density_g_per_cm3": 8.89, "volume_Å3_per_atom": 23.97, "magnetic_order": "antiferromagnetic", "kind_of_order_is_decided_in_this_method": true, "net_moment_μB_per_formula_unit": 0.0, "formation_energy_with_spin_orbit_eV_per_atom": -0.181, "band_gap_with_spin_orbit_eV": 0.0, "states_at_fermi_level_with_spin_orbit_per_eV_per_atom": 0.74, "dimensions_of_bonding": 3, "is_polar": false, "nearest_neighbours_Å": {"Ti–Bi": 2.89}, "neighbours": {"Ti": "6 Bi at 2.89 Å and 2 Ti at 3.15 Å", "Bi": "6 Ti at 2.89 Å [distorted trigonal prism]"}, "shortest_distances_of_other_pairs_Å": {"Bi–Bi": 3.97}, "lowest_mixture_of_other_formulas": [{"formula": "Ti8Bi9", "space_group": "P4/nmm", "share_of_atoms": 0.654, "formation_energy_eV_per_atom": -0.227, "structure_is_from": "the Materials Project"}, {"formula": "Ti5Bi4", "space_group": "I4/m", "share_of_atoms": 0.346, "formation_energy_eV_per_atom": -0.259, "structure_is_from": "Alexandria"}], "energy_above_that_mixture_meV_per_atom": 22}, "structure": {"cell": {"a": 4.19, "c": 6.307}, "sites": [["Ti", "2a", 0, 0, 0], ["Bi", "2c", "1/3", "2/3", 0.25]], "relaxed_in": "r²SCAN", "before_relaxation": {"source": "a calculated one from the Open Quantum Materials Database", "space_group": "P6_3/mmc", "cell": {"a": 4.218, "c": 6.196}, "sites": [["Ti", "2a", 0, 0, 0], ["Bi", "2c", "1/3", "2/3", 0.25]]}}, "notes_on_the_results": {"notes": ["The values with spin–orbit coupling rest on a further run, with no atom moved and the spins started along c. All the others leave it out. In our tests on four compounds of Pb, formation energies lay 0.12 eV per atom below measured enthalpies on average without the coupling, and 0.03 below with it. The coupling's change in the states at the Fermi level is only rough, above all near a band's edge, since its tetrahedra aren't corrected for the bands' curvature.", "Another structure of this formula, one built by analogy with a form of HfBi, in space group Cmcm, lies 35 meV per atom above the crystal.", "Not all of this formula's structures in our list were calculated, and another may lie nearer to the crystal in energy than the one that is 35 meV per atom higher.", "The relaxed crystal is itself among the listed phases, one built by analogy with a form of TiSb."]}, "run_times": {"relaxation_and_ground_state": ["The learned potential PET-MAD, first guess at the structure, which DFT may not use (4 atoms): 18 s on 4 vCPUs (AMD EPYC).", "r²SCAN single point, 10 runs: from 6 s (4 atoms, 700 k-points, light settings) to 15 s (8 atoms, 400 k-points, spin-polarised, light settings) on 4 vCPUs (AMD EPYC), summing to 89 s.", "r²SCAN single point, 7 runs (spin-polarised): from 7 s (8 atoms, 350 k-points, light settings) to 28 s (8 atoms, 1,408 k-points) on 16 vCPUs (AMD EPYC), summing to 1.7 min.", "r²SCAN relaxation, 2 runs (4 atoms, 486 k-points, spin-polarised, 5 steps): 15 to 16 s each on 4 vCPUs (AMD EPYC).", "r²SCAN relaxation, 5 runs (spin-polarised, 5 steps): from 12 s (8 atoms, 210 k-points) to 30 s (4 atoms, 2,816 k-points) on 16 vCPUs (AMD EPYC), summing to 1.9 min.", "r²SCAN single point with band energies (8 atoms, 1,408 k-points, bands at 220 k-points, spin-polarised): 35 s on 16 vCPUs (AMD EPYC).", "r²SCAN single point with density of states (8 atoms, 108 k-points, 864-point k-mesh for the density of states, spin-polarised): 10 s on 16 vCPUs (AMD EPYC).", "r²SCAN+SOC single point with density of states (8 atoms, 108 k-points, 864-point k-mesh for the density of states): 46 s on 16 vCPUs (AMD EPYC).", "Together these used 90 vCPU-minutes."]}}